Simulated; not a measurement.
{"material": "amorphous SiO₂/largely crystalline HfO₂ with an oxide layer of 75% Gd and 25% Ra", "family": "dipole layers between amorphous silica and largely crystalline hafnia", "design": {"dopant": "Gd", "codopant": "Ra", "share": 25}, "added_cations_1e14_per_cm2": {"Gd": 5.44, "Ra": 1.81}, "method": "Learned potentials made this structure. NEP89 quenched the two films, and PET-MAD relaxed them, and then, with every mass set to 25 u, melted the middle of the stack at 5000 K, held it at 3200 K for 4.5 ps, cooled it to 1400 K in 9 ps and then to 100 K, and relaxed it. r²SCAN in VASP at 420 eV (PAW, Γ point, dipole correction) then relaxed it for up to 12 steps, towards 0.12 eV/Å. Atoms tagged 0 stayed where the potentials put them, and those tagged 2 moved as one body. A threshold shift is the vacuum step of a blank, which is the same stack with a layer of HfO₂, less this stack's. The learned potential is poor for open 4f shells, so it melted Y in place of Gd, and only the DFT relaxation tells the two apart. There Gd is trivalent, with its 4f electrons held in the core, so their levels are left out of the gap. Our DFT code has no PAW file of Eu, Gd or Yb with 4f in the core, so VASP calculated these cells. The undoped ones are our DFT code's.", "check_against_measurements": "This method missed its check: for six elements, differences between mean shifts were 0.32 V off, where 0.25 was allowed and predicting no change gives 0.44. That supports a large change's direction, and not its size. The other quantities are unchecked. Measured with Gd alone, in other stacks: about −0.35 V from a cap of unknown dose, though +0.11 V without the gate's silicon overlayer (Caraveo-Frescas et al., Applied Physics Letters, 2012). No measured shift was compared for Ra.", "limits": "There is no silicon channel, gate metal or fixed charge, and the layer was put at the interface by hand. The potentials have no explicit long-range electrostatics. PET-MAD's energies favour large dipoles more than r²SCAN's do, so it probably exaggerates differences between layers. The slab's free faces can set its gap. The melt's height is fixed by an assumed volume for each oxide, which the added thickness mostly repeats.", "note": "This is one small glass. Its step scatters from glass to glass by 0.6 to 1.2 V, depending on the layer, so only the mean of many is a prediction. A state's shares are of its weight inside VASP's PAW spheres, and another division would give other shares.", "zero_of_the_shifts": "The blank only adds HfO₂ to HfO₂, which should shift nothing, yet its vacuum step lies 0.26 ± 0.05 V from that of the stack with no layer, for an unknown cause. So the zero of these shifts is unsure by about that much, and those from the blank were mostly more negative than the measured ones.", "threshold_shift_of_all_cells_V": {"mean": -0.665, "standard_error": 0.073, "cells": 128, "mean_from_the_stack_with_no_layer": -0.4}, "r2SCAN": {"vacuum_step_hafnia_less_silica_eV": 1.343, "slab_gap_eV": 1.853, "highest_filled_state_shares": {"Si": 0.0, "O": 0.94, "Hf": 0.06, "Ra": 0.0, "Gd": 0.0}, "lowest_empty_state_shares": {"Si": 0.22, "O": 0.4, "Hf": 0.0, "Ra": 0.0, "Gd": 0.38}, "threshold_shift_V": -3.365, "largest_force_left_eV_per_angstrom": 0.518, "dopants": {"Gd": {"effective_coordination_number": 5.19, "oxygen_bond_angstrom": 2.286, "share_of_its_oxygens_on_Si": 0.44, "share_of_its_oxygens_on_Hf": 0.63}, "Ra": {"effective_coordination_number": 7.06, "oxygen_bond_angstrom": 2.865, "share_of_its_oxygens_on_Si": 0.2, "share_of_its_oxygens_on_Hf": 1.0}}, "Si_O_Si_bridges": 41, "oxygens_on_one_Si": 14, "O_O_bonds": 0}, "structure_from_the_learned_potentials": {"cell_angstrom": [10.5, 10.5, 30.0], "elements": "Si O Si O Si O Si Si O O O Si O Si O O O Si O O O O Si O Si O O O O Si O O O O O O Si Si Si Si Si O O O O O Si O O O O O O O O O Si O O O Si Si O O O Si O Si O O Si Si O O Hf Hf O O Hf O Hf O O O O Hf Hf O Hf O Hf O O Hf O O O O O Hf O Hf O O O O Hf O O O O Hf O O Hf O O Hf Hf O O Hf O Hf Hf O Hf O O O Hf O O O Hf O O O O O O Hf Hf O O O Ra Gd O O O Gd Gd O O Gd O Ra O Gd O O Gd", "tags": "0101000011111101111111011001100100101110100001111000001000010100110100101212211221211221122211122111212111112212111122111222121212212212221212221111111111111111111", "positions_angstrom": [[3.743, 9.258, 7.527], [5.028, 4.39, 10.994], [0.996, 9.025, 6.686], [4.694, 1.823, 11.363], [5.669, 6.847, 7.693], [3.729, 0.395, 7.741], [1.188, 6.043, 6.366], [9.689, 3.949, 6.135], [0.556, 10.104, 10.522], [0.818, 4.008, 14.816], [6.318, 6.27, 12.374], [7.629, 0.074, 9.911], [8.804, 0.711, 10.851], [1.281, 2.854, 10.205], [6.398, 7.084, 9.118], [8.868, 5.969, 13.317], [6.938, 2.795, 20.124], [7.743, 6.955, 12.737], [0.396, 4.232, 9.924], [6.448, 10.416, 11.019], [7.554, 8.211, 13.758], [1.379, 6.562, 13.065], [3.985, 4.706, 6.488], [0.513, 2.101, 11.438], [5.73, 3.87, 19.693], [5.349, 4.508, 5.562], [6.988, 3.467, 7.396], [6.059, 3.886, 13.336], [3.41, 8.046, 14.137], [10.188, 5.199, 8.801], [9.614, 4.097, 7.762], [1.595, 1.558, 9.154], [8.946, 6.193, 9.085], [3.477, 3.138, 6.726], [6.435, 1.306, 13.383], [4.702, 2.614, 8.808], [5.976, 2.678, 14.401], [3.593, 9.746, 14.044], [4.349, 3.054, 10.362], [4.295, 1.884, 7.423], [5.31, 5.032, 12.494], [2.595, 9.152, 6.378], [4.532, 5.652, 7.738], [8.241, 4.316, 5.43], [0.747, 9.041, 8.296], [2.756, 3.378, 10.502], [5.498, 0.658, 12.123], [5.582, 7.927, 17.107], [8.068, 9.093, 9.28], [8.18, 1.117, 6.391], [0.695, 7.567, 6.019], [9.844, 1.242, 8.401], [0.072, 10.287, 6.198], [0.232, 5.026, 5.549], [4.39, 10.139, 15.386], [2.716, 5.594, 5.963], [6.854, 4.629, 6.244], [5.634, 1.477, 6.611], [7.288, 1.22, 8.802], [3.962, 5.6, 13.284], [9.772, 1.103, 6.749], [10.247, 0.667, 11.569], [5.046, 8.304, 7.191], [3.22, 8.6, 8.92], [8.212, 7.488, 11.237], [7.895, 7.449, 9.664], [6.85, 6.189, 6.754], [0.585, 0.255, 9.002], [0.929, 5.877, 7.977], [10.278, 2.436, 5.951], [2.958, 6.903, 13.007], [7.044, 1.832, 7.306], [3.925, 8.208, 20.97], [2.993, 2.998, 22.558], [5.911, 0.97, 19.606], [1.744, 6.49, 24.144], [5.848, 4.745, 24.568], [9.553, 4.821, 20.547], [3.199, 9.945, 20.421], [0.598, 4.741, 24.57], [1.745, 2.992, 24.144], [9.48, 5.059, 16.215], [8.242, 2.992, 22.558], [9.572, 0.626, 18.208], [8.193, 6.465, 18.102], [9.656, 8.24, 23.04], [6.994, 2.993, 24.145], [9.498, 8.097, 20.787], [1.131, 0.998, 18.082], [0.6, 8.241, 24.564], [4.407, 8.244, 23.04], [5.522, 9.994, 22.754], [5.016, 4.827, 20.792], [8.049, 1.188, 16.939], [5.949, 1.039, 17.573], [0.6, 1.243, 24.567], [8.242, 6.496, 22.558], [10.2, 8.408, 18.36], [10.123, 0.214, 13.062], [4.466, 9.569, 17.286], [3.041, 4.746, 24.516], [9.724, 6.608, 19.33], [0.27, 6.489, 22.754], [0.788, 5.813, 18.442], [4.329, 1.016, 20.935], [9.925, 7.735, 15.448], [9.512, 9.974, 19.964], [4.961, 9.66, 19.269], [0.272, 2.993, 22.754], [2.991, 9.992, 22.556], [3.181, 4.6, 17.198], [9.657, 4.741, 23.041], [4.614, 2.826, 19.135], [3.155, 0.588, 18.156], [0.009, 5.902, 14.492], [0.981, 10.228, 16.45], [8.292, 1.246, 24.516], [1.743, 9.991, 24.141], [0.884, 8.231, 16.769], [1.231, 10.301, 19.799], [8.396, 3.006, 17.971], [9.657, 1.243, 23.04], [5.849, 1.243, 24.57], [6.993, 6.494, 24.143], [9.164, 2.969, 19.865], [3.042, 8.243, 24.515], [1.144, 4.431, 16.82], [3.041, 1.245, 24.509], [7.55, 10.311, 19.679], [8.288, 4.744, 24.513], [4.407, 4.744, 23.041], [9.63, 1.307, 20.879], [8.292, 8.243, 24.516], [8.241, 9.994, 22.559], [7.622, 4.628, 16.881], [5.521, 2.993, 22.756], [2.992, 6.493, 22.558], [5.85, 8.246, 24.567], [4.589, 10.015, 12.754], [0.268, 9.992, 22.754], [1.593, 6.326, 15.905], [4.409, 1.243, 23.038], [6.995, 9.993, 24.145], [5.521, 6.495, 22.753], [4.507, 2.508, 14.947], [2.262, 0.079, 13.834], [2.356, 4.558, 20.287], [0.872, 1.467, 14.76], [7.031, 2.855, 15.654], [2.954, 8.224, 17.235], [6.235, 4.778, 18.45], [4.084, 6.434, 16.266], [7.633, 7.693, 16.128], [3.256, 7.476, 11.537], [7.601, 9.888, 16.074], [8.172, 10.324, 14.054], [1.761, 2.366, 16.628], [6.283, 7.341, 20.142], [0.548, 2.91, 18.874], [4.01, 2.457, 17.038], [9.237, 1.316, 15.345], [6.408, 5.802, 15.815], [1.824, 7.949, 10.205]]}, "structure_after_r2SCAN": {"cell_angstrom": [10.5, 10.5, 30.0], "elements": "Si O Si O Si O Si Si O O O Si O Si O O O Si O O O O Si O Si O O O O Si O O O O O O Si Si Si Si Si O O O O O Si O O O O O O O O O Si O O O Si Si O O O Si O Si O O Si Si O O Hf Hf O O Hf O Hf O O O O Hf Hf O Hf O Hf O O Hf O O O O O Hf O Hf O O O O Hf O O O O Hf O O Hf O O Hf Hf O O Hf O Hf Hf O Hf O O O Hf O O O Hf O O O O O O Hf Hf O O O Ra Gd O O O Gd Gd O O Gd O Ra O Gd O O Gd", "tags": "0101000011111101111111011001100100101110100001111000001000010100110100101212211221211221122211122111212111112212111122111222121212212212221212221111111111111111111", "positions_angstrom": [[3.743, 9.258, 7.527], [5.116, 4.002, 10.981], [0.996, 9.025, 6.686], [4.56, 1.415, 11.249], [5.669, 6.847, 7.693], [3.729, 0.395, 7.741], [1.188, 6.043, 6.366], [9.689, 3.949, 6.135], [0.49, 10.092, 10.484], [0.834, 3.298, 14.558], [6.646, 5.734, 12.067], [7.6, -0.039, 9.784], [8.666, 0.584, 10.826], [1.23, 2.788, 10.197], [6.398, 7.084, 9.118], [9.278, 5.556, 12.633], [7.002, 1.868, 19.772], [8.001, 6.517, 12.473], [0.409, 4.179, 9.878], [6.326, 10.1, 10.707], [7.707, 7.496, 13.716], [1.676, 6.005, 12.765], [3.985, 4.706, 6.488], [0.368, 2.04, 11.368], [5.784, 2.948, 19.366], [5.349, 4.508, 5.562], [6.988, 3.467, 7.396], [6.369, 3.382, 13.18], [3.592, 7.527, 14.008], [10.188, 5.199, 8.801], [9.614, 4.097, 7.762], [1.592, 1.492, 9.133], [8.946, 6.193, 9.085], [3.477, 3.138, 6.726], [6.493, 0.792, 13.118], [4.702, 2.614, 8.808], [6.058, 2.121, 14.15], [3.599, 9.203, 13.818], [4.29, 2.776, 10.388], [4.295, 1.884, 7.423], [5.613, 4.574, 12.42], [2.595, 9.152, 6.378], [4.532, 5.652, 7.738], [8.241, 4.316, 5.43], [0.747, 9.041, 8.296], [2.728, 3.198, 10.582], [5.462, 0.252, 11.927], [5.79, 7.25, 16.635], [8.144, 9.047, 9.094], [8.18, 1.117, 6.391], [0.695, 7.567, 6.019], [9.844, 1.242, 8.401], [0.072, 10.287, 6.198], [0.232, 5.026, 5.549], [4.165, 9.769, 15.218], [2.716, 5.594, 5.963], [6.854, 4.629, 6.244], [5.634, 1.477, 6.611], [7.288, 1.22, 8.802], [4.314, 5.172, 13.278], [9.772, 1.103, 6.749], [10.12, 0.601, 11.498], [5.046, 8.304, 7.191], [3.22, 8.6, 8.92], [8.202, 7.572, 11.173], [7.919, 7.449, 9.598], [6.85, 6.189, 6.754], [0.573, 0.195, 8.969], [0.929, 5.877, 7.977], [10.278, 2.436, 5.951], [3.235, 6.379, 12.843], [7.044, 1.832, 7.306], [3.995, 7.266, 20.628], [3.047, 2.033, 22.212], [5.915, 0.074, 19.3], [1.798, 5.525, 23.799], [5.901, 3.78, 24.223], [9.691, 3.913, 20.296], [3.265, 8.967, 20.102], [0.652, 3.776, 24.225], [1.799, 2.028, 23.799], [9.229, 4.7, 15.552], [8.296, 2.027, 22.213], [9.762, -0.376, 17.922], [8.317, 5.436, 17.924], [9.71, 7.276, 22.695], [7.048, 2.028, 23.799], [9.565, 7.159, 20.368], [1.269, 0.143, 17.911], [0.654, 7.276, 24.219], [4.461, 7.28, 22.694], [5.575, 9.029, 22.409], [5.06, 3.858, 20.476], [8.175, 0.268, 16.912], [6.001, 0.118, 17.256], [0.654, 0.278, 24.222], [8.295, 5.531, 22.212], [10.336, 7.272, 17.791], [10.065, -0.037, 12.913], [4.608, 8.774, 16.979], [3.094, 3.781, 24.171], [9.892, 5.636, 19.006], [0.324, 5.524, 22.409], [0.831, 4.632, 18.056], [4.38, 0.055, 20.612], [10.226, 7.14, 14.908], [9.575, 9.084, 19.693], [5.042, 8.737, 18.929], [0.326, 2.028, 22.408], [3.045, 9.027, 22.211], [3.481, 3.807, 16.731], [9.711, 3.776, 22.696], [4.699, 1.881, 18.78], [3.251, -0.279, 17.926], [0.11, 5.251, 14.144], [1.154, 9.515, 16.122], [8.345, 0.281, 24.17], [1.797, 9.026, 23.796], [1.093, 7.507, 16.329], [1.272, 9.262, 19.465], [8.611, 2.207, 17.71], [9.711, 0.278, 22.695], [5.903, 0.278, 24.224], [7.047, 5.529, 23.798], [9.229, 2.07, 19.684], [3.096, 7.278, 24.169], [1.538, 3.733, 16.42], [3.095, 0.28, 24.164], [7.66, 9.551, 19.157], [8.342, 3.779, 24.167], [4.461, 3.779, 22.696], [9.616, 0.327, 20.604], [8.346, 7.278, 24.171], [8.295, 9.03, 22.213], [7.717, 3.793, 16.614], [5.575, 2.028, 22.41], [3.046, 5.528, 22.212], [5.904, 7.281, 24.222], [4.649, 9.536, 12.575], [0.322, 9.027, 22.409], [1.719, 5.597, 15.543], [4.463, 0.278, 22.693], [7.049, 9.028, 23.8], [5.574, 5.53, 22.408], [4.522, 1.993, 14.481], [2.191, -0.747, 13.252], [2.327, 3.502, 20.084], [0.912, 0.737, 14.608], [6.99, 2.096, 15.48], [3.107, 7.448, 16.901], [6.299, 3.865, 18.127], [4.386, 5.664, 15.869], [8.003, 6.819, 15.951], [3.648, 7.045, 11.437], [7.808, 9.073, 15.905], [8.182, 9.694, 13.907], [1.837, 1.647, 16.494], [6.364, 6.349, 19.857], [0.623, 1.762, 18.944], [4.155, 1.551, 16.647], [9.296, 0.591, 15.302], [6.507, 4.964, 15.576], [2.143, 8.208, 10.668]]}, "run_times": ["melt and quench of 2 cells with the learned potential PET-MAD, 64 runs (163 atoms): 2,218 to 5,334 s each on 4 vCPUs (AMD EPYC, Intel Xeon).", "r²SCAN relaxation in VASP, 128 runs (163 atoms): 1,166 to 4,806 s each on 16 vCPUs (AMD EPYC, Intel Xeon).", "HSE06 single point in VASP, 4 runs (163 atoms): 1,309 to 2,585 s each on 16 vCPUs (AMD EPYC, Intel Xeon)."]}